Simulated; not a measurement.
{"formula": "Ca4Ni3Zn", "space_group": "Pmm2", "property": "optical response and colour of a metal", "method": {"name": "r²SCAN", "program": "dft", "known_error": "In our tests on 21 metals, its reflectance near 633 nm missed the measured one by 4 percentage points in the median, but by 19 to 28 in copper, TiN and AuAl₂, and in an earlier test by 38 in VN."}, "notes": ["The spectrum is that of independent particles, without local fields or spin–orbit coupling. The free electrons' damping isn't calculated, but taken as 0.1 eV. The transitions between bands are smeared by 0.1 eV, and their lifetimes, which would smooth peaks and dips, are left out.", "A reflectance is a flat surface's at normal incidence, and the colour is that of its mirror reflection in daylight. They and ε are means over polarisations. The film is free-standing and has that mean ε, and the sunlight is AM1.5G. The sphere is far smaller than the wavelength, and a value for a range is a mean over photon energy. The dip is the lowest clear local minimum from 390 to 750 nm, and its place is only rough.", "The lowest plasmon is taken as the first energy at which ε₁ rises through zero with an ε₂ under 2, or under 5 if that zero is sharp. The strongest peak of energy loss can lie far higher."], "structure": {"cell": {"a": 4.097, "b": 4.262, "c": 10.476}, "sites": [["Ca", "1a", 0, 0, 0], ["Ca", "1b", 0, 0.5, 0.4958], ["Ca", "1c", 0.5, 0, 0.7008], ["Ca", "1d", 0.5, 0.5, 0.223], ["Ni", "1a", 0, 0, 0.3117], ["Ni", "1b", 0, 0.5, 0.799], ["Ni", "1c", 0.5, 0, 0.4024], ["Zn", "1d", 0.5, 0.5, 0.909]], "relaxed_in": "r²SCAN", "starting_structure": "a calculated one from the Alexandria database"}, "values": {"unscreened_plasma_energy_of_free_electrons_eV": 3.1, "least_unscreened_plasma_energy_over_polarisations_eV": 1.95, "polarisation_of_plasmon_and_onset": "along a", "lowest_plasmon_eV": 6.14, "interband_onset_eV": null, "reflectance_percent": {"450 nm": 54, "550 nm": 53, "633 nm": 53, "650 nm": 53}, "permittivity_at_633_nm": {"ε1": -3.2, "ε2": 14}, "dip_in_reflectance": {"wavelength_nm": 500, "reflectance_percent": 52}, "interband_ε2": {"0.5 eV": 63, "0.75 eV": 44, "1 eV": 27, "1.25 eV": 18, "1.5 eV": 17, "2 eV": 14, "3 eV": 8.0, "5 eV": 2.7}, "plasmonic_quality_−ε1/ε2_at_633_nm": 0.23, "colour_CIELAB": {"L*": 78, "a*": 0, "b*": -1, "C*": 1}, "sunlight_absorbed_by_an_opaque_piece_percent": 42, "daylight_through_a_10_nm_film_percent": 32, "width_of_hyperbolic_range_eV": 0.0, "absorption_of_a_small_sphere_in_water_um2_per_um3": {"400 to 700 nm": 22, "700 to 1350 nm": 7.4}, "mean_interband_ε2_from_800_to_2500_nm": 32}, "ground_state": {"method": "r²SCAN", "program": "dft", "energy_above_hull_meV_per_atom": 41, "magnetic_order": "none"}, "notes_on_the_results": {"notes": ["The free electrons' plasma energy is 3.10 eV (3.8 along a, 3.2 along b and 1.9 along c). The plasmon is given for light polarised along a, where the crystal conducts best. With the transitions between bands, the lowest plasmon lies at 6.14 eV, where that polarisation's ε₁ rises through zero and ε₂, with the free electrons' part, is 1.5. By axis, the lowest plasmons are: 6.14 eV along a, none under 8 eV along b and none under 8 eV (a zero at 0.20 eV is too damped) along c.", "For light polarised along a, the ε₂ of the transitions between bands is already over 1 at 0.3 eV, the lowest energy that is looked at, so no onset is given. A clear window, in which it stays under 1 just above the plasmon, is looked for only where the plasmon lies under 5 eV.", "At 633 nm, by axis, ε is −9.2 + 16i along a, −0.97 + 12i along b and 0.49 + 14i along c. Depending on the polarisation, it reflects 64% along a, 47% along b and 47% along c, a contrast of 17 points.", "Between 0.5 and 5 eV, a small sphere of it in water absorbs with its most prominent peak at 4.41 eV, where its cross-section for each volume is 145 μm² per μm³ and ε is −2.8 + 1.5i for the polarisation that absorbs most. The sphere's plasmon needs ε₁ near −3.5 and a small ε₂.", "From 1.76 eV to 2.48 eV, ε₁ is negative for one polarisation and positive for another, and that is the widest of several such stretches. But to count as hyperbolic it has to be larger in size than ε₂ in both, and no such range is 0.05 eV wide. Within that stretch it comes nearest at 1.96 eV, where ε is −9.2 + 16i along a, −0.97 + 12i along b and 0.49 + 14i along c."]}, "run_times": {"this_property": ["r²SCAN single point with independent-particle optics (8 atoms, 336 k-points, 168-point k-mesh for the optics, 141 bands, k·p interpolation between the k-points): 2.1 min on 4 vCPUs (AMD EPYC)."]}}